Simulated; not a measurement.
{"material": "Pt(111) on LiF(110) (rock salt structure)", "family": "metal films on oxides and halides", "design": {"metal": "Pt(111)", "substrate": "LiF(110)"}, "interface": "Pt(111) on LiF(110) (rock salt structure)", "metal_structure": "fcc", "model": "A clean film on a clean face, at 0 K. It is strained to a common cell with at least six of its atoms to a layer, and never to a smaller one or a multiple of that, even where the two lattices match, so it usually meets the face at many different sites. The work of adhesion is the work to part them, or twice the metal's surface energy if that is less. The contact angle follows from it by the Young–Dupré equation.", "method": "r²SCAN+rVV10 with PAW at 450 eV, in the DFT code. The learned potential PET-MAD searched for the face's reconstruction and the film's placing, and DFT relaxed the lowest that it found, with the ceramic's lower half held and the film's outer layers rigid. There is no dipole correction. Each material's crystal and surface energy, and an insulator's band edges, were calculated once beforehand, and aren't among this design's timed runs.", "check_against_measurements": {"summary": "The work of adhesion was compared with published wetting, mostly read at second hand (Harding 1970, Ogino 1973, Li 1992, Gladkikh 2015, and others). Nearly all is of liquid drops, whose works were divided by 0.78, the median ratio of the liquids' measured tensions to the calculated surface energies. On 46 pairs, changes were 0.73 J/m² off, against 0.84 for predicting none, but changes of substrate alone were no better than predicting none, and Fe, Co and Ni on silica came out about 1 J/m² too low. So the least change is supported only for a change of metal. A single contact angle, fitted to all pairs, does better, at 0.60. Pairs that reacted in the laboratory were left out, though some are allowed here, such as Ti on MgO. The angle was not scored, and the height and the barrier are unchecked. Three pairs that were found later, on Y₂O₃ and BaTiO₃, were missed by 0.4 to 0.6 J/m², and leave those figures nearly as they are. Only 16 of the listed crystals were compared, so the rest are unchecked, as are films of Sb, Bi and compounds.", "properties": {"work of adhesion": {"bar": "missed, with an error in a change of 0.73 J/m² where at most 0.45 was allowed, and 73% of signs right where 80% were needed", "least_change_taken_as_resolved": "0.8 J/m²"}}, "failed": {"a work of adhesion's change between two substrates": "an error in a change of 0.68 J/m², against a bar of 0.45 and 0.60 for predicting no change"}}, "work_of_adhesion_J_per_m2": 0.59, "work_to_part_J_per_m2": 0.59, "work_to_part_before_sides_relax_J_per_m2": 0.62, "work_to_part_by_PET_MAD_J_per_m2": 0.37, "given_back_as_sides_relax_J_per_m2": {"film": 0.01, "ceramic": 0.02}, "contact_angle_degrees": 136, "metal_surface_energy_J_per_m2": 2.1, "ceramic_surface_energy_mean_of_both_faces_J_per_m2": 1.05, "first_layer_above_highest_ceramic_atom_angstrom": 2.57, "first_layer_to_nearest_ceramic_atom": {"Pt–F": {"least_angstrom": 2.55, "mean_angstrom": 2.97, "film_atoms": 10, "film_atoms_near_the_least": 5, "near_means_within_angstrom": 0.35}, "Pt–Li": {"least_angstrom": 2.75, "mean_angstrom": 3.02, "film_atoms": 10, "film_atoms_near_the_least": 8, "near_means_within_angstrom": 0.35}}, "in_the_top_angstrom_of_a_cell_of_the_bare_face": "1 F and 1 Li", "area_angstrom2": 67.0, "film_principal_strains": [0.0121, -0.0083], "angle_as_laid_between_film_shortest_in_plane_bond_and_face_shortest_repeat_degrees": 25.2, "k_mesh": [5, 2, 1], "electron_barrier_with_HSE06_edges_eV": 7.39, "ceramic_HSE06_gap_on_its_mesh_eV": 11.8, "barrier_range_over_the_middle_atoms_eV": 0.25, "barrier_definition": "The bulk's HSE06 conduction edge, lined up on the electrostatic potential at the slab's middle atoms, less the slab's r²SCAN+rVV10 Fermi level. The range is the span of those atoms' line-ups. That span is between single sites of a thin, relaxed slab, and isn't the mean's error. In 173 test designs the innermost atoms alone moved the mean by at most about 0.25 eV.", "bulk_HSE06_and_r2SCAN_edges_seconds_on_16_CPUs": 9, "structure_relaxed_by_PET_MAD": {"cell_angstrom": [[2.81, 3.973, 0.0], [-11.238, 7.946, 0.0], [0.0, 0.0, 27.393]], "elements": ["F", "F", "F", "F", "F", "F", "Li", "Li", "Li", "Li", "Li", "Li", "F", "F", "F", "F", "F", "F", "Li", "Li", "Li", "Li", "Li", "Li", "F", "F", "F", "F", "F", "F", "Li", "Li", "Li", "Li", "Li", "Li", "F", "F", "F", "F", "F", "F", "Li", "Li", "Li", "Li", "Li", "Li", "F", "F", "F", "F", "F", "F", "Li", "Li", "Li", "Li", "Li", "Li", "F", "F", "F", "F", "F", "F", "Li", "Li", "Li", "Li", "Li", "Li", "Pt", "Pt", "Pt", "Pt", "Pt", "Pt", "Pt", "Pt", "Pt", "Pt", "Pt", "Pt", "Pt", "Pt", "Pt", "Pt", "Pt", "Pt", "Pt", "Pt", "Pt", "Pt", "Pt", "Pt", "Pt", "Pt", "Pt", "Pt", "Pt", "Pt", "Pt", "Pt", "Pt", "Pt", "Pt", "Pt", "Pt", "Pt", "Pt", "Pt"], "positions_angstrom": [[-8.432, 9.934, 5.5], [-5.622, 5.961, 5.5], [-5.622, 9.934, 5.5], [-2.813, 5.961, 5.5], [-0.003, 1.988, 5.5], [-0.003, 5.961, 5.5], [-8.429, 7.94, 5.62], [-2.81, 7.94, 5.62], [-5.62, 7.94, 5.62], [-2.81, 3.967, 5.62], [-8.429, 11.913, 5.62], [-0.001, 3.967, 5.62], [-7.026, 7.948, 6.854], [-4.217, 3.974, 6.854], [-4.217, 7.948, 6.854], [-1.407, 3.974, 6.854], [-9.836, 7.948, 6.854], [1.402, 3.974, 6.854], [-7.028, 9.931, 6.802], [-4.218, 5.958, 6.802], [-7.028, 5.958, 6.802], [-1.409, 5.958, 6.802], [1.401, 1.984, 6.802], [-1.409, 1.984, 6.802], [-8.428, 9.933, 8.314], [-5.619, 5.96, 8.314], [-8.428, 5.96, 8.314], [-2.81, 5.96, 8.314], [-0.0, 1.987, 8.314], [-2.81, 1.987, 8.314], [-8.428, 7.946, 8.314], [-5.619, 3.973, 8.314], [-5.619, 7.946, 8.314], [-2.81, 3.973, 8.314], [0.0, 0.0, 8.314], [-0.0, 3.973, 8.314], [-7.023, 7.947, 9.706], [-4.214, 3.973, 9.711], [-4.214, 7.948, 9.703], [-1.407, 3.975, 9.718], [-9.838, 7.945, 9.712], [1.403, 3.972, 9.698], [-7.024, 9.93, 9.683], [-4.215, 5.962, 9.674], [-7.025, 5.964, 9.682], [-1.405, 5.96, 9.675], [1.404, 1.982, 9.68], [-1.403, 1.982, 9.674], [-8.432, 9.919, 11.163], [-5.612, 5.961, 11.154], [-5.624, 9.942, 11.163], [-2.813, 5.956, 11.15], [-0.012, 1.988, 11.153], [0.0, 5.965, 11.152], [-8.433, 7.94, 11.204], [-2.814, 7.949, 11.19], [-5.614, 7.95, 11.189], [-2.812, 3.971, 11.192], [2.8, 3.962, 11.19], [0.0, 3.967, 11.19], [-7.009, 7.939, 12.509], [-4.207, 3.953, 12.522], [-4.199, 7.962, 12.501], [-1.418, 4.004, 12.553], [-9.87, 7.948, 12.535], [1.382, 3.963, 12.48], [-7.024, 9.916, 12.428], [-4.214, 5.962, 12.396], [-7.027, 5.963, 12.424], [-1.407, 5.963, 12.403], [-9.836, 9.929, 12.416], [-1.406, 1.957, 12.397], [1.267, 8.4, 15.022], [0.993, 5.638, 15.101], [-0.962, 10.029, 15.109], [-1.263, 7.241, 15.041], [-3.236, 11.61, 15.061], [-3.5, 8.832, 15.076], [-5.466, 13.204, 15.09], [-5.745, 10.409, 15.089], [-7.717, 14.78, 15.085], [-7.998, 11.998, 15.053], [-0.593, 5.784, 17.341], [1.951, 6.974, 17.378], [-2.817, 7.375, 17.386], [-0.281, 8.562, 17.363], [-5.08, 8.951, 17.375], [-2.555, 10.147, 17.361], [-7.322, 10.546, 17.38], [-4.795, 11.737, 17.386], [-9.552, 12.14, 17.371], [-7.04, 13.334, 17.374], [0.374, 7.107, 19.627], [0.093, 4.326, 19.627], [-1.874, 8.697, 19.627], [-2.155, 5.915, 19.627], [-4.121, 10.286, 19.627], [-4.402, 7.505, 19.627], [-6.369, 11.875, 19.627], [-6.65, 9.094, 19.627], [-8.616, 13.464, 19.627], [-8.897, 10.683, 19.627], [1.31, 8.432, 21.894], [1.03, 5.65, 21.894], [-0.937, 10.021, 21.894], [-1.218, 7.24, 21.894], [-3.185, 11.61, 21.894], [-3.466, 8.829, 21.894], [-5.432, 13.2, 21.894], [-5.713, 10.418, 21.894], [-7.68, 14.789, 21.894], [-7.961, 12.008, 21.894]]}, "structure_relaxed_by_DFT": {"cell_angstrom": [[2.81, 3.973, 0.0], [-11.238, 7.946, 0.0], [0.0, 0.0, 27.393]], "elements": ["F", "F", "F", "F", "F", "F", "Li", "Li", "Li", "Li", "Li", "Li", "F", "F", "F", "F", "F", "F", "Li", "Li", "Li", "Li", "Li", "Li", "F", "F", "F", "F", "F", "F", "Li", "Li", "Li", "Li", "Li", "Li", "F", "F", "F", "F", "F", "F", "Li", "Li", "Li", "Li", "Li", "Li", "F", "F", "F", "F", "F", "F", "Li", "Li", "Li", "Li", "Li", "Li", "F", "F", "F", "F", "F", "F", "Li", "Li", "Li", "Li", "Li", "Li", "Pt", "Pt", "Pt", "Pt", "Pt", "Pt", "Pt", "Pt", "Pt", "Pt", "Pt", "Pt", "Pt", "Pt", "Pt", "Pt", "Pt", "Pt", "Pt", "Pt", "Pt", "Pt", "Pt", "Pt", "Pt", "Pt", "Pt", "Pt", "Pt", "Pt", "Pt", "Pt", "Pt", "Pt", "Pt", "Pt", "Pt", "Pt", "Pt", "Pt"], "positions_angstrom": [[-8.432, 9.934, 5.5], [-5.622, 5.961, 5.5], [-5.622, 9.934, 5.5], [-2.813, 5.961, 5.5], [-0.003, 1.988, 5.5], [-0.003, 5.961, 5.5], [-8.429, 7.94, 5.62], [-2.81, 7.94, 5.62], [-5.62, 7.94, 5.62], [-2.81, 3.967, 5.62], [-8.429, 11.913, 5.62], [-0.001, 3.967, 5.62], [-7.026, 7.948, 6.854], [-4.217, 3.974, 6.854], [-4.217, 7.948, 6.854], [-1.407, 3.974, 6.854], [-9.836, 7.948, 6.854], [1.402, 3.974, 6.854], [-7.028, 9.931, 6.802], [-4.218, 5.958, 6.802], [-7.028, 5.958, 6.802], [-1.409, 5.958, 6.802], [1.401, 1.984, 6.802], [-1.409, 1.984, 6.802], [-8.428, 9.933, 8.314], [-5.619, 5.96, 8.314], [-8.428, 5.96, 8.314], [-2.81, 5.96, 8.314], [0.0, 1.987, 8.314], [-2.81, 1.987, 8.314], [-8.428, 7.946, 8.314], [-5.619, 3.973, 8.314], [-5.619, 7.946, 8.314], [-2.81, 3.973, 8.314], [0.0, 0.0, 8.314], [0.0, 3.973, 8.314], [-7.022, 7.946, 9.685], [-4.212, 3.97, 9.694], [-4.211, 7.948, 9.682], [-1.406, 3.976, 9.705], [-9.837, 7.947, 9.687], [1.402, 3.972, 9.681], [-7.024, 9.931, 9.677], [-4.216, 5.962, 9.673], [-7.024, 5.964, 9.673], [-1.406, 5.961, 9.674], [1.404, 1.983, 9.672], [-1.404, 1.983, 9.675], [-8.425, 9.919, 11.13], [-5.608, 5.96, 11.128], [-5.623, 9.943, 11.128], [-2.813, 5.954, 11.133], [-0.011, 1.99, 11.13], [0.007, 5.964, 11.137], [-8.431, 7.944, 11.176], [-2.808, 7.95, 11.166], [-5.61, 7.957, 11.159], [-2.811, 3.974, 11.179], [2.801, 3.96, 11.157], [-0.001, 3.972, 11.173], [-6.999, 7.937, 12.444], [-4.206, 3.935, 12.474], [-4.2, 7.975, 12.433], [-1.414, 4.016, 12.51], [-9.864, 7.95, 12.449], [1.395, 3.948, 12.427], [-7.02, 9.928, 12.417], [-4.22, 5.979, 12.394], [-7.028, 5.974, 12.396], [-1.406, 5.969, 12.395], [-9.828, 9.916, 12.393], [-1.394, 1.955, 12.398], [1.313, 8.409, 15.029], [1.026, 5.645, 15.109], [-0.935, 10.028, 15.113], [-1.234, 7.253, 15.053], [-3.206, 11.609, 15.063], [-3.474, 8.828, 15.076], [-5.432, 13.207, 15.094], [-5.716, 10.408, 15.092], [-7.682, 14.782, 15.087], [-7.952, 12.002, 15.065], [-0.597, 5.771, 17.327], [1.952, 6.976, 17.354], [-2.816, 7.377, 17.361], [-0.292, 8.547, 17.349], [-5.075, 8.946, 17.354], [-2.547, 10.152, 17.348], [-7.319, 10.549, 17.356], [-4.793, 11.735, 17.36], [-9.562, 12.134, 17.36], [-7.044, 13.326, 17.352], [0.354, 7.104, 19.587], [0.072, 4.323, 19.587], [-1.894, 8.693, 19.587], [-2.175, 5.912, 19.587], [-4.142, 10.283, 19.587], [-4.423, 7.501, 19.587], [-6.389, 11.872, 19.587], [-6.67, 9.091, 19.587], [-8.637, 13.461, 19.587], [-8.918, 10.68, 19.587], [1.29, 8.428, 21.854], [1.009, 5.647, 21.854], [-0.958, 10.018, 21.854], [-1.239, 7.236, 21.854], [-3.205, 11.607, 21.854], [-3.486, 8.826, 21.854], [-5.453, 13.196, 21.854], [-5.734, 10.415, 21.854], [-7.7, 14.786, 21.854], [-7.981, 12.004, 21.854]]}, "run_times": ["search of a film's placings with PET-MAD (112 atoms): 54 s on 16 vCPUs (AMD EPYC).", "r²SCAN+rVV10 relaxation of a slab, 5 runs (40 to 112 atoms): 28 to 185 s each on 16 vCPUs (AMD EPYC, Intel Xeon).", "r²SCAN+rVV10 levels of a slab (112 atoms): 109 s on 16 vCPUs (AMD EPYC)."]}